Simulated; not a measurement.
{"formula": "Ba5Hg", "space_group": "C2/m", "property": "electric field gradients and quadrupole couplings", "method": {"name": "r²SCAN", "program": "dft", "known_error": "These runs use the DFT code's usual PAW data, as the ground state did."}, "notes": ["The gradients are for atoms at rest. Vzz is the tensor's principal value of largest size. A coupling is the size of eQVzz/h, for the isotope's tabulated quadrupole moment Q (Stone, IAEA, INDC(NDS)-0833, 2021). A site's number counts its element's sites in the structure's order.", "Spin–orbit coupling is left out, which can move the gradients at and beside Hg. In our tests it moved some heavy elements' by next to nothing, and Bi's in Bi₂Se₃ by over half.", "We haven't compared a gradient at Hg with measurement, so the known error doesn't cover it.", "The gradients are those of the magnetic state, whose order, uneven filling of the orbitals or slight distortion can give a site a gradient or an asymmetry that the structure's symmetry forbids. Where it makes a site's atoms differ, the largest is given. An NQR line leaves out the hyperfine field of that order, which would split it."], "caution": "Some of these results are doubtful; see the notes after them.", "structure": {"cell": {"a": 15.377, "b": 4.363, "c": 10.933, "beta": 114.3}, "sites": [["Ba", "2a", 0, 0, 0], ["Ba", "4i", 0.3381, 0, 0.2283], ["Ba", "4i", 0.3743, 0, 0.6239], ["Hg", "2c", 0, 0, 0.5]], "relaxed_in": "r²SCAN", "starting_structure": "a calculated one, made by putting other elements into a structure from the Materials Project or the Crystallography Open Database and relaxing it with the learned potential PET-OMat"}, "values": {"sites": {"Ba1": {"Vzz_1e21_V_per_m2": -2.8, "asymmetry": 0.53, "isotope": "137Ba", "quadrupole_coupling_size_MHz": 16.0, "highest_NQR_line_MHz": 8.37}, "Ba2": {"Vzz_1e21_V_per_m2": -1.77, "asymmetry": 0.13, "isotope": "137Ba", "quadrupole_coupling_size_MHz": 10.1, "highest_NQR_line_MHz": 5.07}, "Ba3": {"Vzz_1e21_V_per_m2": 8.11, "asymmetry": 0.41, "isotope": "137Ba", "quadrupole_coupling_size_MHz": 46.3, "highest_NQR_line_MHz": 23.8}, "Hg": {"Vzz_1e21_V_per_m2": -8.22, "asymmetry": 0.51, "Vzz_axis": "at 85° to its shortest bond (to Ba)", "isotope": "201Hg", "quadrupole_coupling_size_MHz": 76.9, "highest_NQR_line_MHz": 40.1}}}, "ground_state": {"method": "r²SCAN", "program": "dft", "energy_above_hull_meV_per_atom": null, "magnetic_order": "antiferromagnetic", "kind_of_order_is_decided_in_this_method": false}, "notes_on_the_results": {"notes": ["At Ba1, Ba2 and Ba3, a coarser mesh of k-points may change the gradient by up to a quarter, or by 0.04 × 10²¹ V/m² where it is small.", "The remaining notes are on the crystal's structure and ground state.", "The magnetic order is undecided, since the states that were compared may fill their orbitals differently. Only some starts reach its moments, and DFT often gives such a metal moments that the real one lacks, so this one's may not be real.", "We don't give the energy above the hull, which is in doubt."]}, "run_times": {"this_property": ["r²SCAN single point with electric field gradients (12 atoms, 360 k-points, spin-polarised): 3.7 min on 16 vCPUs (Intel Xeon).", "r²SCAN single point with electric field gradients on a coarser k-mesh as a check (12 atoms, 144 k-points, spin-polarised): 78 s on 16 vCPUs (Intel Xeon).", "Together these used 79 vCPU-minutes."]}}